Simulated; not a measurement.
{"subject": "Diffusion of one Au adatom at a B step (with a triangular microfacet) of Hf(0001)", "series": ["Adatoms at a B step (with a triangular microfacet) of Hf(0001), in which the adatom changes", "Au adatoms at a B step (with a triangular microfacet) of metals' close-packed faces, in which the substrate's metal changes"], "substrate": "The cell has Hf₁₀₈ and one adatom, in 9.48 × 22.45 Å at 90°, and is 26.1 Å high. It was cut from the hcp crystal (a = 3.160 Å in PBEsol, and r²SCAN+rVV10's c/a of 1.577), with close-packed rows along x, and its lowest 54 atoms are held. The slab is the vicinal (1 0 -1 8) face, whose straight steps have no kinks and lie only four or five rows apart. The clean slab was relaxed in each semilocal method, also from one random shake, which found nothing lower by over 0.02 eV. No other reconstruction was tried, whatever the real face does.", "method": {"PBEsol": "Plane-wave PAW in the DFT code, with a cutoff of 420 eV (the middle of a smooth one), 4 × 2 k-points shifted off Γ, Gaussian smearing of 0.15 eV extrapolated to zero, and a dipole correction. Sites and saddles were run without spin, unless a test of each found a lower magnetic state. Each site and saddle is converged to 0.03 eV/Å on DFT's own forces, and each saddle's DFT curvature along its path is negative or nearly zero, unless a doubt says otherwise. Forces had an SCF tolerance of 1e-6 eV an atom, which is looser than the default. Each energy had the default, and the program's search for lower electronic states. In a magnetic slab that search keeps the order of the slab's moments.", "r²SCAN+rVV10": "Converged in the same way at its own lattice constant (+0.8%), with a cutoff of 450 eV. Its points began at PBEsol's, and it had no search of its own for other sites or paths.", "RPBE": "Converged in the same way at its own lattice constant (+2.3%), with a cutoff of 420 eV. Its points began at PBEsol's, and it had no search of its own for other sites or paths.", "search": "The learned potential PET-MAD-S v1.6.0, corrected to this case's 36 PBEsol points, proposed the structures. From 23 unlike places it found 8 sites and traced 9 paths between sites, and 3 exchanges with one surface atom, of which DFT followed the lowest if it came within about 0.6 eV of the hops. Every energy here is DFT's, but which sites a saddle joins, and the stability of each point in other directions, rest on that corrected potential.", "left_out": "The energies have no zero-point or thermal part, and no spin–orbit coupling. The cell is neutral, and the surface has no defects but those named."}, "known_errors": ["Against 5 measured barriers along steps, r²SCAN+rVV10's median error is 35% (0.27 eV), and against 10 measured Ehrlich–Schwoebel barriers it is 0.15 eV (120% of their mean size), with 0.68 eV the worst. PBEsol's are 39% and 136%, and RPBE's 30% and 98%. Always guessing the median measured value would err by 18% and 0.05 eV (44%), so both miss our marks. It was noticed afterwards that one measured descent probably counts from a trap at the step's brink. Counted so, r²SCAN+rVV10's median error falls to 0.10 eV (85%), which still misses. Real steps have kinks, at which descent can be easier. On flat faces, mostly of metals, r²SCAN+rVV10's barriers have a median error of 26% against 87 measurements, which misses our mark of 20%.", "Against 26 measured adsorption energies of metal atoms, nearly all on metals, r²SCAN+rVV10's median error is 26% (0.53 eV; always guessing the measured median gives 15%), and it binds too strongly in 21. That misses our mark of 10%.", "A harder search from other starts, begun on another potential, was made for 7 random cases of this sort (1 slower one had not ended, and may do worse). It changed none of 27 barriers by over 0.03 eV, and 1 more had a value in only one of the searches. Rearranged structures are only met by chance, and it met one over 0.1 eV below the usual search's lowest in none of those cases.", "In 4 random cases at steps, one more layer with a finer k-mesh and more vacuum changed barriers by a mean of 0.02 eV (4% of their mean size) and at most 0.05 eV, and adsorption energies by a mean of 0.01 eV (1% or less of their mean size) and at most 0.01 eV. It changed one case's Ehrlich–Schwoebel barriers by more, from +0.09 to -0.06 eV by a hop, and from -0.07 to -0.16 by exchange. Wider terraces weren't tried. "], "meanings": "An adsorption energy is from the clean slab and the free atom, and is negative where the atom binds. The terrace's hop runs along the step, between the first and second rows behind the edge's own. A barrier for descending counts from the lowest site at the brink, or from the terrace's if the brink has none. An Ehrlich–Schwoebel barrier is the descent's saddle less that of the terrace's hop. In an exchange the adatom takes the place of an atom of the edge, and pushes it out to the step's foot. Exchange on the terrace and along the foot isn't covered, though on some (100) faces it is the terrace's easier move.", "doubts": ["Some of these results are doubtful; see the notes after them."], "energies_eV": {"barrier for hopping on the terrace": {"PBEsol": 0.193, "r²SCAN+rVV10": 0.235, "RPBE": 0.185}, "barrier for hopping along the step's foot": {"PBEsol": 0.303, "r²SCAN+rVV10": 0.399, "RPBE": 0.319}, "barrier for descending by a hop": {"PBEsol": 0.722, "r²SCAN+rVV10": 0.684, "RPBE": 0.543}, "Ehrlich–Schwoebel barrier, by a hop": {"PBEsol": 0.598, "r²SCAN+rVV10": 0.501, "RPBE": 0.412}, "barrier for descending by exchange": {"PBEsol": 0.591, "r²SCAN+rVV10": 0.66, "RPBE": 0.779}, "Ehrlich–Schwoebel barrier, by exchange": {"PBEsol": 0.467, "r²SCAN+rVV10": 0.478, "RPBE": 0.648}, "energy at the step's foot, from the terrace": {"PBEsol": -0.305, "r²SCAN+rVV10": -0.356, "RPBE": -0.129}, "adsorption energy at the step's foot": {"PBEsol": -5.1, "r²SCAN+rVV10": -5.245, "RPBE": -4.046}}, "agreement_between_methods": ["The barrier for hopping along the step's foot spans 0.096 eV among these 3 methods, or 28% of their mean size.", "The adsorption energy at the step's foot spans 1.199 eV among these 3 methods, or 25% of their mean size.", "Of descent by a hop and descent by exchange, descent by a hop is lower in RPBE, while descent by exchange is lower in PBEsol and r²SCAN+rVV10.", "They agree on the sign of each energy that more than one of them gives."], "rates_per_second": {"about": "At 25, 100, 250 and 400 °C, for crossing one copy of that saddle from the site that its barrier counts from, by transition-state theory with no tunnelling or recrossing. Every method takes PBEsol's prefactors, which treat the adatom alone, on a held slab, as a quantum harmonic oscillator. The prefactors haven't been checked against measurements, and an error of 0.1 eV in a barrier changes a rate 49-fold at 25 °C and 5.6-fold at 400 °C.", "hopping on the terrace": {"prefactor": "1.3e12, 1.3e12, 1.3e12, 1.3e12 (from vibrations of 1.7, 1.8 and 3.3 THz at the site, and 2.3 and 3.3 THz across the saddle)", "PBEsol": "7.4e8, 3.3e9, 1.9e10, 4.8e10", "r²SCAN+rVV10": "1.4e8, 9.0e8, 7.3e9, 2.3e10", "RPBE": "1.0e9, 4.3e9, 2.2e10, 5.5e10", "fastest_over_slowest": "7, 4.7, 3, 2.4"}, "hopping along the step's foot": {"prefactor": "8.5e11, 8.5e11, 8.5e11, 8.5e11 (from vibrations of 1.5, 1.9 and 2.8 THz at the site, and 2.8 and 3.4 THz across the saddle)", "PBEsol": "6.4e6, 6.9e7, 1.0e9, 4.6e9", "r²SCAN+rVV10": "1.5e5, 3.5e6, 1.2e8, 8.8e8", "RPBE": "3.4e6, 4.2e7, 7.2e8, 3.5e9", "fastest_over_slowest": "42, 20, 8.4, 5.2"}, "descending by a hop": {"prefactor": "1.7e12, 1.7e12, 1.7e12, 1.7e12 (from vibrations of 1.7, 1.9 and 3.3 THz at the site, and 1.9 and 3.2 THz across the saddle)", "PBEsol": "1.1e0, 3.0e2, 1.9e5, 6.6e6", "r²SCAN+rVV10": "4.6e0, 9.7e2, 4.3e5, 1.3e7", "RPBE": "1.1e3, 7.8e4, 9.9e6, 1.4e8", "fastest_over_slowest": "1.1e3, 2.6e2, 53, 22"}, "descending by exchange": {"prefactor": "1.3e12, 1.3e12, 1.3e12, 1.3e12 (assumed to be that for hopping on the terrace, so these rates may be tenfold off or more)", "PBEsol": "1.4e2, 1.4e4, 2.7e6, 5.1e7", "r²SCAN+rVV10": "9.4e0, 1.6e3, 5.9e5, 1.5e7", "RPBE": "9.1e-2, 4.1e1, 4.2e4, 2.0e6", "fastest_over_slowest": "1.5e3, 3.5e2, 65, 26"}}, "sites_and_saddles_in_PBEsol": {"terrace site": {"nearest_neighbours_A": "1 Hf at 2.72, 2 Hf at 2.73", "distance_beyond_the_edge's_row_A": -3.58, "height_over_the_edge's_row_A": 2.06, "most_displaced_atom_of_the_slab": "Hf, by 0.05 Å", "adatom's_Hirshfeld_moment_muB": 0.0, "change_in_the_work_function_eV": -0.02, "atoms_around_the_adatom_A": "Au 0.00 0.00 0.00; Hf 0.00 -1.43 -2.31; Hf 1.61 1.40 -1.70; Hf -1.61 1.40 -1.70; Hf -3.16 -1.39 -2.29; Hf 3.16 -1.39 -2.29; Hf 0.00 3.98 -1.21"}, "saddle on the terrace": {"energy_over_the_terrace_site_eV": 0.193, "nearest_neighbours_A": "1 Hf at 2.65, 1 Hf at 2.66, 1 Hf at 3.17", "distance_beyond_the_edge's_row_A": -4.04, "height_over_the_edge's_row_A": 2.06, "most_displaced_atom_of_the_slab": "Hf, by 0.14 Å", "adatom's_Hirshfeld_moment_muB": 0.0, "change_in_the_work_function_eV": -0.01, "adatom's_rough_share_of_the_motion_along_the_path": 0.96, "atoms_around_the_adatom_A": "Au 0.00 0.00 0.00; Hf 0.93 -1.01 -2.27; Hf -0.78 1.93 -1.65; Hf -2.19 -0.90 -2.11; Hf 2.40 1.79 -1.55; Hf -0.69 0.48 -4.31"}, "site at the brink": {"energy_over_the_terrace_site_eV": 0.069, "nearest_neighbours_A": "1 Hf at 2.70, 2 Hf at 2.73", "distance_beyond_the_edge's_row_A": -0.84, "height_over_the_edge's_row_A": 2.03, "most_displaced_atom_of_the_slab": "Hf, by 0.08 Å", "adatom's_Hirshfeld_moment_muB": 0.0, "change_in_the_work_function_eV": 0.03, "atoms_around_the_adatom_A": "Au 0.00 0.00 0.00; Hf 0.00 -1.38 -2.32; Hf 1.61 1.32 -1.77; Hf -1.61 1.32 -1.77; Hf 3.17 -1.30 -2.27; Hf -3.17 -1.30 -2.27"}, "saddle of the descent by a hop": {"energy_over_the_terrace_site_eV": 0.791, "nearest_neighbours_A": "2 Hf at 2.68", "distance_beyond_the_edge's_row_A": 1.26, "height_over_the_edge's_row_A": 1.83, "most_displaced_atom_of_the_slab": "Hf, by 0.05 Å", "adatom's_Hirshfeld_moment_muB": 0.0, "change_in_the_work_function_eV": 0.11, "adatom's_rough_share_of_the_motion_along_the_path": 0.99, "atoms_around_the_adatom_A": "Au 0.00 0.00 0.00; Hf -1.57 -0.81 -2.02; Hf 1.57 -0.81 -2.02; Hf 0.00 0.56 -4.19; Hf 0.00 -3.43 -2.57; Hf -1.58 3.22 -3.51; Hf 1.58 3.22 -3.51"}, "saddle of the descent by exchange": {"energy_over_the_terrace_site_eV": 0.66, "nearest_neighbours_A": "1 Hf at 2.63, 1 Hf at 2.72, 1 Hf at 2.82", "distance_beyond_the_edge's_row_A": -0.99, "height_over_the_edge's_row_A": 1.42, "most_displaced_atom_of_the_slab": "Hf, by 1.13 Å, with its neighbours 1 Au at 2.63, 1 Hf at 2.83, 1 Hf at 2.85, 1 Hf at 3.15, 1 Hf at 3.16, 1 Hf at 3.35 Å", "adatom's_Hirshfeld_moment_muB": 0.0, "change_in_the_work_function_eV": 0.09, "adatom's_rough_share_of_the_motion_along_the_path": 0.42, "atoms_around_the_adatom_A": "Au 0.00 0.00 0.00; Hf -0.24 2.40 -1.04; Hf 1.50 -1.51 -1.70; Hf -1.81 -1.42 -1.64; Hf 2.69 1.23 -1.16; Hf -0.17 0.09 -3.60; Hf -3.20 1.31 -1.18"}, "site at the step's foot": {"energy_over_the_terrace_site_eV": -0.305, "nearest_neighbours_A": "1 Hf at 2.72, 2 Hf at 2.88, 2 Hf at 2.92", "distance_beyond_the_edge's_row_A": 2.44, "height_over_the_edge's_row_A": -0.22, "most_displaced_atom_of_the_slab": "Hf, by 0.08 Å", "adatom's_Hirshfeld_moment_muB": 0.0, "change_in_the_work_function_eV": 0.07, "atoms_around_the_adatom_A": "Au 0.00 0.00 0.00; Hf 0.00 -1.09 -2.49; Hf 1.58 1.63 -1.77; Hf -1.58 1.63 -1.77; Hf -1.58 -2.45 -0.27; Hf 1.58 -2.45 -0.27; Hf 3.18 -1.06 -2.42; Hf -3.18 -1.06 -2.42"}, "saddle along the step's foot": {"energy_over_the_terrace_site_eV": -0.001, "nearest_neighbours_A": "1 Hf at 2.64, 1 Hf at 2.66, 2 Hf at 2.87", "distance_beyond_the_edge's_row_A": 2.34, "height_over_the_edge's_row_A": -0.34, "most_displaced_atom_of_the_slab": "Hf, by 0.34 Å", "adatom's_Hirshfeld_moment_muB": 0.0, "change_in_the_work_function_eV": 0.06, "adatom's_rough_share_of_the_motion_along_the_path": 0.91, "atoms_around_the_adatom_A": "Au 0.00 0.00 0.00; Hf 0.00 1.91 -1.81; Hf 0.00 -2.66 -0.03; Hf 1.59 -0.97 -2.18; Hf -1.59 -0.97 -2.18; Hf 3.14 1.68 -1.59; Hf -3.15 1.68 -1.59; Hf 3.16 -2.42 -0.13; Hf -3.16 -2.43 -0.13"}}, "clean_surface": {"work_function_eV": {"PBEsol": 4.03, "r²SCAN+rVV10": 4.02, "RPBE": 3.82}, "largest_Hirshfeld_moment_of_an_atom_muB": {"PBEsol": 0.0, "r²SCAN+rVV10": 0.84, "RPBE": 0.0}}, "free_atom": {"moment_muB": {"PBEsol": 1.0, "r²SCAN+rVV10": 1.0, "RPBE": 1.0}}, "notes_on_the_results": {"doubts": ["For the saddle of the descent by exchange, the program warned in r²SCAN+rVV10 that it couldn't confirm the electronic state as the lowest.", "For the saddle of the descent by a hop, the program warned in RPBE that it couldn't rule out a lower magnetic state.", "The clean slab is magnetic in r²SCAN+rVV10 (up to 0.84 μB on an atom), but not in PBEsol and RPBE. That magnetism may be an error of the functional, which its values then carry."]}, "run_times": ["r²SCAN+rVV10 relaxation of a bulk metal in the DFT code (2 atoms): 16 s on 8 vCPUs (AMD EPYC).", "r²SCAN+rVV10 relaxation of a clean slab (108 atoms): 656 s on one H100.", "PBEsol relaxation of a bulk metal in the DFT code (2 atoms): 10 s on 8 vCPUs (AMD EPYC).", "PBEsol relaxation of a clean slab, 2 runs (108 atoms): 37 to 56 s each on one H100.", "search for sites and paths on the learned potential PET-MAD-S v1.6.0 (109 atoms): 484 s on 8 vCPUs (AMD EPYC).", "PBEsol single points that steer the search in the DFT code, 6 runs (109 atoms): 15 to 45 s each on one H100.", "search for sites and paths on the learned potential PET-MAD-S v1.6.0, corrected to the DFT points so far, 3 runs (109 atoms): 389 to 585 s each on 8 vCPUs (AMD EPYC).", "PBEsol points that settle a minimum, and its search for lower states, in the DFT code, 3 runs (109 atoms): 73 to 88 s each on one H100.", "PBEsol points that settle a saddle, and its search for lower states, in the DFT code, 4 runs (109 atoms): 81 to 97 s each on one H100.", "PBEsol single point of a clean slab, with the search for lower states, in the DFT code (108 atoms): 53 s on one H100.", "PBEsol states of a free atom in the DFT code (1 atoms): 10 s on 8 vCPUs (AMD EPYC).", "PBEsol single points for the adatom's vibrations in the DFT code, 6 runs (109 atoms): 47 to 69 s each on one H100.", "r²SCAN+rVV10 single point of a clean slab, with the search for lower states, in the DFT code (108 atoms): 179 s on one H100.", "r²SCAN+rVV10 states of a free atom in the DFT code (1 atoms): 21 s on 8 vCPUs (AMD EPYC).", "r²SCAN+rVV10 points that settle a minimum, and its search for lower states, in the DFT code, 3 runs (109 atoms): 211 to 221 s each on one H100.", "r²SCAN+rVV10 points that settle a saddle, and its search for lower states, in the DFT code, 4 runs (109 atoms): 233 to 512 s each on one H100.", "RPBE relaxation of a bulk metal in the DFT code (2 atoms): 22 s on 8 vCPUs (AMD EPYC).", "RPBE relaxation of a clean slab, 2 runs (108 atoms): 85 to 247 s each on one H100.", "RPBE single point of a clean slab, with the search for lower states, in the DFT code (108 atoms): 235 s on one H100.", "RPBE states of a free atom in the DFT code (1 atoms): 9 s on 8 vCPUs (AMD EPYC).", "RPBE points that settle a minimum, and its search for lower states, in the DFT code, 3 runs (109 atoms): 237 to 271 s each on one H100.", "RPBE points that settle a saddle, and its search for lower states, in the DFT code, 4 runs (109 atoms): 244 to 344 s each on one H100."]}